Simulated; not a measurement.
{"formula": "C5H4O2S3", "space_group": "P2_1/c", "property": "orbital make-up of the electronic states", "method": {"name": "r²SCAN+rVV10, with Löwdin's projections of the states", "program": "our DFT code", "known_error": "In our tests on 61 crystals, our DFT code and VASP agreed within 0.05 eV on a centre and 1 point on a share nine times in ten, but another choice of orbitals often changes a share by 10 to 60% of itself, and typically moves a centre by 0.1 eV, or by 0.3 for an early metal's d and 0.7 for a metal's p."}, "notes": ["Our DFT code projects the states on free atoms' orbitals, made orthogonal by Löwdin's method, and our own script averages over energy, so counts and shares are approximate.", "A shell's centre is the mean energy of the middle 80% of its filled states, over all its element's atoms, and its marks are the means around their 10% and 90% points. Its count includes its share of the bonds, so a formally empty shell has one too.", "What a shell has below the lowest energy that is counted, as in the 2s bands of N, O and F, is left out, so its count can be short.", "Energies are from the valence-band top, and states are counted down to −12 eV. A shell may have gaps between its marks, so its centre is a mean and needn't be a level. Weight in a distant band can pull a mark far out, and the centre too.", "The shares of the highest filled and the lowest empty state are means over any states that are degenerate with them. Those within 0.3 eV can differ, since a flatter band nearby can outweigh that state.", "The rest of the states lies in shells that aren't named, such as most elements' outer s, or in no orbital, as between the atoms."], "caution": "The crystal's structure or ground state is in some doubt; see the notes after the results.", "values": {"filled_shells": {"C 2p": {"electrons_per_atom": 2.4, "centre_eV": -6.18, "lower_mark_eV": -9.5, "upper_mark_eV": -2.2}, "H 1s": {"electrons_per_atom": 0.6, "centre_eV": -6.13, "lower_mark_eV": -9.4, "upper_mark_eV": -3.4}, "O 2p": {"electrons_per_atom": 4.0, "centre_eV": -5.49, "lower_mark_eV": -9.0, "upper_mark_eV": -1.8}, "S 3p": {"electrons_per_atom": 3.9, "centre_eV": -3.64, "lower_mark_eV": -7.9, "upper_mark_eV": -0.6}}, "shares_within_0.3_eV_of_the_valence_band_top_percent": {"S 3p": 42, "C 2p": 34, "O 2p": 21, "H 1s": 1, "the rest": 2}, "shares_within_0.3_eV_of_the_conduction_band_bottom_percent": {"S 3p": 47, "C 2p": 42, "H 1s": 1, "O 2p": 1, "the rest": 9}, "shares_of_the_highest_filled_state_percent": {"S 3p": 49, "C 2p": 30, "O 2p": 18, "the rest": 2}, "shares_of_the_lowest_empty_state_percent": {"S 3p": 46, "C 2p": 43, "H 1s": 1, "O 2p": 1, "the rest": 10}}, "structure": {"cell": {"a": 5.447, "b": 13.156, "c": 10.831, "beta": 118.26}, "sites": [["C", "4e", 0.0737, 0.0508, 0.3688], ["C", "4e", 0.0844, 0.7024, 0.0339], ["C", "4e", 0.1051, 0.5588, 0.7117], ["C", "4e", 0.2033, 0.5602, 0.2187], ["C", "4e", 0.1946, 0.087, 0.8343], ["H", "4e", 0.1199, 0.501, 0.6431], ["H", "4e", 0.2248, 0.6256, 0.7137], ["H", "4e", 0.2068, 0.1458, 0.7661], ["H", "4e", 0.2977, 0.1132, 0.9425], ["O", "4e", 0.2377, 0.5197, 0.8537], ["O", "4e", 0.3528, 0.5007, 0.331], ["S", "4e", 0.1037, 0.703, 0.4372], ["S", "4e", 0.221, 0.1396, 0.5032], ["S", "4e", 0.3721, 0.6577, 0.181]], "relaxed_in": "r²SCAN+rVV10", "starting_structure": "a measured one from the Crystallography Open Database"}, "ground_state": {"method": "r²SCAN+rVV10", "program": "our DFT code", "energy_above_hull_meV_per_atom": 347, "magnetic_order": "none"}, "notes_on_the_results": {"notes": ["The remaining notes are on the crystal's structure and ground state.", "Its volume ends 5% smaller than in the measured structure from which it began. The calculation leaves out thermal and zero-point expansion.", "In our tests on crystals of molecules, so narrow a gap in r²SCAN+rVV10 was typically 25 to 40% narrower than HSE06's, which may itself be too narrow."]}, "run_times": {"this_property": ["Our DFT code, r²SCAN+rVV10 single point with density of states (56 atoms, 45 k-points, 300-point k-mesh for the density of states): 2.0 min on 16 vCPUs (Intel Xeon)."]}}